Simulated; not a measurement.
{"formula": "LaEuPt2", "space_group": "Amm2", "property": "orbital make-up of the electronic states", "method": {"name": "r²SCAN, with Löwdin's projections of the states", "program": "our DFT code", "known_error": "In our tests on 61 crystals, our DFT code and VASP agreed within 0.05 eV on a centre and 1 point on a share nine times in ten, but another choice of orbitals often changes a share by 10 to 60% of itself, and typically moves a centre by 0.1 eV, or by 0.3 for an early metal's d and 0.7 for a metal's p."}, "notes": ["Our DFT code projects the states on free atoms' orbitals, made orthogonal by Löwdin's method, and our own script averages over energy, so counts and shares are approximate.", "A shell's centre is the mean energy of the middle 80% of its filled states, over all its element's atoms, and its marks are the means around their 10% and 90% points. Its count includes its share of the bonds, so a formally empty shell has one too.", "Energies are from the Fermi level, and states are counted down to −12 eV, or −17 for La 5d and Eu 5d. A shell may have gaps between its marks, so its centre is a mean and needn't be a level. Weight in a distant band can pull a mark far out, and the centre too.", "Densities of states are of both spins, and are converged to about 5%, except beside narrow peaks and in dips. Those at the Fermi level are averaged over about 0.1 eV, so beside a steep edge they take in its tail.", "The rest of the states lies in shells that aren't named, such as most elements' outer s, or in no orbital, as between the atoms. Most metals' empty p shells aren't projected on, so their neighbours' counts and shares take in part of that weight.", "The d shells of La and Eu are wide enough to take in part of the neighbours' states, so their weight in the filled states and at the Fermi level can be too high.", "The f shell of La is empty in the free atom, so its count is mixed in from other states, and its weight in the filled states and at the Fermi level depends much on the projection.", "These states are calculated without spin–orbit coupling, which would split Eu 4f and Pt 5d.", "The remaining notes are on the crystal's structure and ground state.", "r²SCAN puts Eu's filled 4f levels too high, which narrows the gap of a compound of divalent Eu or closes it, and its volume can be 5% too small. It also binds trivalent Eu too weakly, by about 0.6 eV for each Eu atom beyond its usual error, in our test against measurement.", "r²SCAN can choose the wrong magnetic order in a metal."], "caution": "The crystal's structure or ground state is in some doubt; see the notes after the results.", "values": {"filled_shells": {"La 5d": {"electrons_per_atom": 2.0, "centre_eV": -2.9, "lower_mark_eV": -4.7, "upper_mark_eV": -0.4}, "La 4f": {"electrons_per_atom": 0.2, "centre_eV": -2.51, "lower_mark_eV": -4.2, "upper_mark_eV": -0.4}, "Eu 5d": {"electrons_per_atom": 1.6, "centre_eV": -2.8, "lower_mark_eV": -4.7, "upper_mark_eV": -0.4}, "Eu 4f": {"electrons_per_atom": 6.8, "centre_eV": -0.35, "lower_mark_eV": -0.5, "upper_mark_eV": -0.2}, "Pt 5d": {"electrons_per_atom": 9.0, "centre_eV": -3.23, "lower_mark_eV": -4.3, "upper_mark_eV": -2.2}}, "states_at_the_fermi_level_per_eV_per_atom": 0.72, "mean_states_per_eV_per_atom_in_ranges_from_the_fermi_level": {"−1.5 to 0 eV": 1.35, "−0.3 to 0 eV": 2.19, "0 to 0.3 eV": 0.75, "0 to 1.5 eV": 0.8}, "shares_at_the_fermi_level_percent": {"Eu 4f": 28, "La 5d": 25, "Eu 5d": 18, "Pt 5d": 8, "La 4f": 2, "the rest": 18}, "states_at_the_fermi_level_per_eV_per_atom_of_its_element": {"La 5d": 0.73, "La 4f": 0.068, "Eu 5d": 0.52, "Eu 4f": 0.79, "Pt 5d": 0.12}}, "structure": {"cell": {"a": 4.447, "b": 4.02, "c": 11.084}, "sites": [["La", "2a", 0, 0, 0], ["Eu", "2b", 0.5, 0, 0.2756], ["Pt", "2a", 0, 0, 0.7252], ["Pt", "2b", 0.5, 0, 0.552]], "relaxed_in": "r²SCAN", "starting_structure": "a calculated one from the Open Quantum Materials Database"}, "ground_state": {"method": "r²SCAN", "program": "our DFT code", "energy_above_hull_meV_per_atom": 0, "magnetic_order": "ferromagnetic"}, "notes_on_the_results": {"notes": ["Within 1.5 eV of the Fermi level the density of states, per eV and atom and averaged over about 0.1 eV, is highest (6.30) at −0.35 eV. It stays above half of that from −0.47 to −0.23 eV. Within 1.5 eV of the Fermi level it is lowest (0.068) at −1.25 eV.", "The remaining notes are on the crystal's structure and ground state.", "Spin–orbit coupling takes the ground state's density of states at the Fermi level from 0.72 to 0.87 per eV per atom. So large a change may come from a sharp peak, and is then unreliable."]}, "run_times": {"this_property": ["Our DFT code, r²SCAN single point with density of states (4 atoms, 648 k-points, 4,335-point k-mesh for the density of states, spin-polarised): 1.7 min on 16 vCPUs (Intel Xeon)."]}}